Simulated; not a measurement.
{"formula": "Ni3Au2Sn2", "space_group": "R-3m", "property": "Bader charges", "method": {"name": "r²SCAN, with Bader's analysis of the density", "program": "our DFT code", "known_error": "In our tests on over 100 crystals, our DFT code's and VASP's mean charges of an element differed by 0.01 e in the median, and by about 0.3 e at most, in perchlorates, where our DFT code's match a calculation with all the electrons."}, "notes": ["Sites are numbered by element in the order of the structure's list, and are given only where an element's atoms differ by 0.05 e or more.", "A Bader charge is not an oxidation state: in a salt it's usually smaller, and in an alloy it also counts how the atoms share the space.", "Our own script averages the atoms' charges, and gives any maximum of the density on a bond between two like atoms of a non-metal or metalloid to those atoms.", "Electrons between the atoms, as in an electride, count as an atom's unless the density has a maximum there.", "The values leave out spin–orbit coupling."], "structure": {"cell": {"a": 4.318, "c": 20.423}, "sites": [["Ni", "3a", 0, 0, 0], ["Ni", "6c", 0, 0, 0.2643], ["Au", "6c", 0, 0, 0.1321], ["Sn", "6c", 0, 0, 0.3925]], "relaxed_in": "r²SCAN", "starting_structure": "a calculated one from the Alexandria database"}, "values": {"mean_charges_e": {"Ni": -0.12, "Au": -0.41, "Sn": 0.59}, "charges_of_unlike_sites_e": {"Ni1": -0.03, "Ni2": -0.16}, "mean_basin_volumes_Å3": {"Ni": 12.1, "Au": 20.0, "Sn": 16.8}}, "ground_state": {"method": "r²SCAN", "program": "our DFT code", "energy_above_hull_meV_per_atom": 103, "magnetic_order": "none"}, "run_times": {"this_property": ["Our DFT code, r²SCAN single point with Bader charges (7 atoms, 864 k-points): 19 s on 4 vCPUs (AMD EPYC)."]}}